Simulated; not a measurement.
{"formula": "CuCrRuO6", "space_group": "Cc", "property": "Mössbauer parameters", "of": {"nucleus": "99Ru"}, "method": {"name": "r²SCAN", "program": "dft", "known_error": "In our tests its isomer shifts missed 11 measured ones by 0.06 mm/s on average, of a range of 1.9."}, "notes": ["The parameters are for atoms at rest. Velocities are for the γ ray of 89.4 keV. They are calculated without the U, on the structure and in the magnetic order that r²SCAN+U gave. The coupling is eQVzz, for the excited level's tabulated quadrupole moment Q of +231 mb (Stone, IAEA, INDC(NDS)-0833, 2021).", "The hyperfine field rests on the calculated magnetic order, leaves out its orbital and dipolar parts, which can be as large, and isn't given as a value. In our tests on two oxides, with parallel spins, it was 0.9 and 2.9 times the measured one.", "The isomer shift is against Ru metal, from the density at the nucleus by a straight line that is fitted to the measured shifts of 11 sites. Four of those are complex ions, which we calculated in salts of our own choice. We haven't compared this nucleus's calculated couplings with measured ones.", "The gradients are those of the magnetic state, whose order, uneven filling of the orbitals or slight distortion can give a site a gradient or an asymmetry that the structure's symmetry forbids.", "The gradient at Ru depends on how its open d shell is filled, which spin–orbit coupling, left out here, can change. In our tests on four salts of Fe with nearly degenerate d orbitals, the splittings were mostly 1.6 to 3 times too large.", "Where the asymmetry is near 1, the signs and Vzz's axis say little.", "The remaining notes are on the crystal's structure and ground state.", "A non-collinear magnetic order, of which none was calculated, may be lower.", "r²SCAN+U can choose the wrong magnetic order, or give one to a crystal that really has none.", "Where Cu is beyond divalent, the gap and the moments can be false: r²SCAN with a U gave both to LaCuO₃, whose films are paramagnetic metals (Wang et al., arXiv:2504.07369, 2025).", "With a U, an order of the d orbitals can distort a crystal far more than it really does."], "caution": "The crystal's structure or ground state is in some doubt; see the notes after the results.", "values": {"sites": {"Ru": {"isomer_shift_mm_per_s": 0.17, "quadrupole_coupling_mm_per_s": -0.2, "Vzz_1e21_V_per_m2": -2.61, "asymmetry": 0.81, "Vzz_axis": "at 34° to its shortest bond (to O)", "contact_hyperfine_field_T": null}}}, "structure": {"cell": {"a": 5.12, "b": 8.263, "c": 8.803, "beta": 94.01}, "sites": [["Cu", "4a", 0, 0.0029, 0], ["Cr", "4a", 0.0006, 0.3229, 0.739], ["Ru", "4a", 0.0041, 0.3312, 0.2583], ["O", "4a", 0.1272, 0.4979, 0.6373], ["O", "4a", 0.1536, 0.17, 0.6329], ["O", "4a", 0.1654, 0.1794, 0.1284], ["O", "4a", 0.3413, 0.3205, 0.3726], ["O", "4a", 0.3422, 0.3292, 0.8664], ["O", "4a", 0.3756, 0.0018, 0.3643]], "relaxed_in": "r²SCAN+U (U = 3 eV on Cu and 1 eV on Cr)", "starting_structure": "a calculated one from the Alexandria database"}, "ground_state": {"method": "r²SCAN+U", "program": "dft", "energy_above_hull_meV_per_atom": 120, "magnetic_order": "antiferromagnetic"}, "notes_on_the_results": {"notes": ["At Ru the calculation gives a contact hyperfine field of size 34.4 T.", "By Löwdin's projections, Ru's d orbitals hold 6.00 electrons, and dxy + dx²−y² − (dxz + dyz)/2 − dz² is +0.02, with z along the axis of Vzz. These counts move charge from anions to cations, so they compare only between sites with like neighbours, and to about 0.03 electron. A positive imbalance makes Vzz more positive, but uneven p orbitals, which aren't counted, often outweigh it.", "The remaining notes are on the crystal's structure and ground state.", "The crystal's relaxation began in space group P-31c with 18 atoms in the primitive cell, and didn't keep that symmetry.", "Against the structure on which the magnetic orders were first compared, the lowest one's relaxation shifts atoms by up to 0.10 Å.", "The electrons with a U may settle in several states, and this is the lowest that a search found in this cell.", "The crystal has moments on Ru, which has no U, and in our tests on such compounds so narrow a gap in r²SCAN+U was typically a seventh of HSE06's.", "The ground state leaves out spin–orbit coupling, which is strong on Ru, and can change or remove the moments, and with them the order and any gap."]}, "run_times": {"this_property": ["r²SCAN single point, 3 runs (18 atoms, spin-polarised): from 26 s (48 k-points) to 3.0 min (500 k-points) on 16 vCPUs (AMD EPYC), summing to 6.2 min.", "r²SCAN single point with electric field gradients, 2 runs (18 atoms, spin-polarised): 2.2 min (500 k-points) and 5.3 min (1,080 k-points) on 16 vCPUs (AMD EPYC).", "Together these used 3.7 vCPU-hours."]}}